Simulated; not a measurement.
{"formula": "Ca3PtSn3Ge2", "space_group": "P-62m", "property": "plasma frequency and Fermi velocity", "method": {"name": "r²SCAN", "program": "The DFT code and BoltzTraP2 26.3.1", "known_error": "In our tests on 28 metals, its plasma frequencies missed the measured ones by 13% in the median and were mostly too high, most of all in the magnets Fe and FeSn, at 1.7 and 2.6 times the measured."}, "notes": ["BoltzTraP2 interpolated the bands from 209 irreducible k-points. The sums over the Fermi surface are at 300 K, without spin–orbit coupling. The plasma frequency is Drude's, unscreened. All electrons are taken to have one mean free path λ, which isn't calculated. Correlations that make electrons heavier are left out."], "values": {"plasma_frequency_eV": 4.08, "rms_fermi_velocity_1e5_m_per_s": 6.49, "resistivity_times_mean_free_path_1e-16_ohm_m2": 20.7, "lowest_plasma_frequency_eV": 3.1, "highest_plasma_frequency_eV": 4.48, "resistivity_times_mean_free_path_along_best_axis_1e-16_ohm_m2": 17.7, "resistivity_times_mean_free_path_along_worst_axis_1e-16_ohm_m2": 31.2}, "structure": {"cell": {"a": 7.512, "c": 4.373}, "sites": [["Ca", "3f", 0.4093, 0, 0], ["Pt", "1a", 0, 0, 0], ["Sn", "3g", 0.7566, 0, 0.5], ["Ge", "2d", "1/3", "2/3", 0.5]], "relaxed_in": "r²SCAN", "starting_structure": "a calculated one from the Alexandria database"}, "ground_state": {"method": "r²SCAN", "program": "dft", "energy_above_hull_meV_per_atom": 41, "magnetic_order": "none"}, "notes_on_the_results": {"notes": ["The plasma frequency is 4.48 eV in the ab plane and 3.10 along c, with a root mean square of 4.08. On their own k-mesh, these sums have 0.36 states per eV and atom at the Fermi level.", "The resistivity times λ is 17.7 × 10⁻¹⁶ Ω m² in the ab plane and 31.2 along c, with a harmonic mean of 20.7."]}, "run_times": {"this_property": ["r²SCAN single point with band energies, 2 runs (9 atoms, 243 k-points): 19 s (bands at 42 k-points) and 30 s (bands at 96 k-points) on 4 vCPUs (AMD EPYC).", "r²SCAN single point with band energies, 3 runs (9 atoms, 243 k-points): from 21 s (bands at 209 k-points) to 31 s (bands at 320 k-points) on 16 vCPUs (AMD EPYC), summing to 78 s.", "BoltzTraP2, band interpolation and Boltzmann transport, 3 runs (9 atoms, 5 bands): from 7 s (42 irreducible k-points) to 9 s (209 irreducible k-points) on 4 vCPUs (AMD EPYC), summing to 24 s.", "Together these used 26 vCPU-minutes."]}}